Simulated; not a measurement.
{"layers_of": "Br", "formula": "Br", "series": "Only the coverage changes.", "face": "hexagonal MoSi₂(10-11)", "about": "Part of a network of reactions for the thermal atomic layer deposition of MoSi2 on itself. The slab was cut from the crystal at rev-vdW-DF2's lattice (a = 4.612, c = 6.600 Å), and is 6.8 Å thick, with its lowest 45% of atoms held and Si outermost. In rev-vdW-DF2 it had the lowest surface energy, by only 0.7%, of 24 endings of 6 low-index faces that aren't polar, each in its smallest cell, at chemical potentials midway between those of the film's equilibria with its two neighbouring solids. In rev-vdW-DF2's tests of this slab with Cl, CO and an adatom, a finer k-mesh than the energies' moved an energy of adsorption by up to 0.02 eV (1.5%), a wider cell (where the site was the same) by 0.02 eV (1.3%), and more held layers by 0.03 eV (2.0%), where the percentages are of those energies' mean size. The solid MoSi2 of a cycle's reactions is the usual form, against which this one's static energy is +0.028 eV an atom in rev-vdW-DF2. The film is taken to be this form of the crystal, though it may grow in another, or be amorphous.", "method": "Plane-wave PAW DFT in our DFT code. rev-vdW-DF2 made the structures and vibrations, from starts that learned potentials proposed, and r²SCAN+rVV10, optB88-vdW and RPBE are single points on those structures. optB88-vdW is close kin to rev-vdW-DF2, so their agreement shows little. RPBE has no dispersion, so it binds large fragments too weakly, to the slab and to each other. A star marks what is adsorbed. Energies are electronic, with no zero-point energy unless they say so. PET-MAD ran with D3 dispersion. The slab is Mo18Si42, with its lowest 27 atoms held, in a cell of 1.07 nm² by 22.5 Å, with a dipole correction. Its k-mesh is 2×2 shifted for structures and 3×3 for energies, which are extrapolated from a Gaussian smearing of 0.2 eV. Each energy had a search for lower electronic states. rev-vdW-DF2's also tested for a magnet, and the other methods have spin only where it found one. Each layer is the lowest that was found with every copy whole and touching the slab, and with no atom of the slab over about 1.8 Å from its site. It has to repeat with the cell, so an order that doesn't fit is missed. Copies may not come within bonding distance, of about 1.25 single bonds, except by metal, Si or B atoms, or as bare P. Nothing here tests a layer against breaking up, or against a compound of the film.", "known_errors": ["Against 9 binding energies of H, O and small molecules on Ru, Rh and Ir, derived from measurements, the mean absolute error was 0.33 eV (29% of the mean size) in rev-vdW-DF2, 0.49 (43%) in r²SCAN+rVV10, 0.33 (29%) in optB88-vdW and 0.29 (25%) in RPBE. In rev-vdW-DF2, all of them were too strong. RPBE's error is mostly that of NH₃ and two alkanes, which it binds too weakly or not at all. In rev-vdW-DF2, 7 differences between them of over 0.2 eV (0.61 on average) were 25% off, and 100% had the right sign. So rev-vdW-DF2 missed our pass mark (0.2 eV and 25%, with differences under 50% off and 85% right in sign). Trends between faces are barely tested. No measured case had a halogen, a precursor or a large ligand, or was on Mo or a compound.", "Against the 7 densest layers seen in vacuum on Ru and Rh, the mean absolute error was 0.10 of a layer (17% of the mean size) in rev-vdW-DF2, 0.14 (23%) in r²SCAN+rVV10, 0.10 (17%) in optB88-vdW and 0.08 (14%) in RPBE. Ours end where one more molecule binds by under 30 kT, partly at assumed temperatures, and Cl's and Br's were 56% and 31% too dense in rev-vdW-DF2, though slow sticking may limit the measured ones. Against 2 measured falls of binding with coverage on Ru, the mean absolute error was 0.18 eV (41% of the mean size) in rev-vdW-DF2, 0.15 (34%) in r²SCAN+rVV10, 0.18 (40%) in optB88-vdW and 0.07 (16%) in RPBE. So rev-vdW-DF2 met our pass mark (20% in the layers, and 0.2 eV and 50% in the falls). No measured case was of a large ligand, or on Mo or a compound.", "For 42 random fragments and faces, a search twice as long from another seed differed by 0.010 eV a copy on average over 216 counts (4% of their mean change with coverage), and 0.24 at worst, where no atom of the slab had moved by over 0.8 Å. Where one had, it was 0.037 eV a copy on average over 69 counts (11% of their mean change with coverage), and 0.23 at worst.", "In 54 random cases with no spin in the narrower cells, VASP's r²SCAN+rVV10 gave the changes in a copy's mean energy with coverage within 0.011 eV of this program's on average (2.4% of their mean size), and 0.05 eV at worst."], "search": "At each count the learned potential PET-MAD began 64 to 80 relaxations, of ordered and random arrangements and of changes to the lowest. Another learned potential also ranked the lowest, with short anneals. DFT relaxed up to 4 of each count, and a lower one may exist.", "reaction": "½ Br2(g) → Br*", "how_to_read": "A further copy's energy is the mean for those added since the row before. Structures have z from the clean slab's highest atom. Only the last listed copy vibrates, with everything else still, and it needn't be a typical one.", "clean_face_in_rev-vdW-DF2": {"sides_Å": [[10.36, 0.0], [-1.12, 10.3]], "repeats_of_its_smallest_cell": 3, "work_function_eV": 5.07, "highest_atoms_Å": "Si 7.35 4.27 -2.24; Si 4.27 0.84 -2.24; Si 0.07 7.71 -2.24; Mo 5.42 5.99 -2.35; Mo 2.34 2.56 -2.35; Mo 8.50 9.43 -2.35; Mo 9.78 3.63 -1.65; Mo 6.70 0.19 -1.65; Mo 2.50 7.06 -1.65; Mo 5.26 3.06 -1.21; Mo 1.06 9.92 -1.21; Mo 8.34 6.49 -1.21; Si 0.32 1.28 -1.00; Si 6.47 8.15 -1.00; Si 3.40 4.71 -1.00; Si 7.66 2.41 -0.60; Si 3.46 9.27 -0.60; Si 0.38 5.84 -0.60; Si 1.50 3.45 0.00; Si 8.78 0.02 0.00; Si 4.57 6.89 0.00; Si 6.31 5.17 0.00; Si 3.23 1.74 0.00; Si 9.38 8.61 0.00"}, "layers": [{"copies": 1, "per_nm²": 0.9, "each_further_copy_eV": {"rev-vdW-DF2": -1.89, "r²SCAN+rVV10": -2.12, "optB88-vdW": -1.9, "RPBE": -1.41, "range": "0.71 eV, 39% of their mean size (0.23 eV without RPBE)", "signs": "agree"}, "in_rev-vdW-DF2": {"copies_by_their_bonds": {"Br to 1 Mo and 1 Si": 1}, "bonds_to_the_slab_Å": {"Br–Mo": "2.74", "Br–Si": "2.40"}, "mean_bader_charge_e": -0.56, "work_function_eV": 4.91, "largest_move_of_a_slab_atom_Å": 0.8, "the_last_copy's_wavenumbers_cm-1": "73 110 154", "structure_Å": "Br 0.31 9.07 1.28"}}, {"copies": 2, "per_nm²": 1.9, "mean_of_all_copies_eV": {"rev-vdW-DF2": -1.81, "r²SCAN+rVV10": -2.03, "optB88-vdW": -1.82, "RPBE": -1.33}, "in_rev-vdW-DF2": {"copies_by_their_bonds": {"Br to 1 Mo and 1 Si": 2}, "bonds_to_the_slab_Å": {"Br–Mo": "2.76 to 2.78", "Br–Si": "2.37 to 2.39"}, "to_the_nearest_other_copy_Å": "4.74", "mean_bader_charge_e": -0.57, "work_function_eV": 4.76, "largest_move_of_a_slab_atom_Å": 0.82, "the_last_copy's_wavenumbers_cm-1": "73 107 163", "structure_Å": "Br 0.30 8.94 1.30; Br 4.55 2.21 1.31"}}, {"copies": 3, "per_nm²": 2.8, "mean_of_all_copies_eV": {"rev-vdW-DF2": -1.74, "r²SCAN+rVV10": -1.93, "optB88-vdW": -1.76, "RPBE": -1.29}, "in_rev-vdW-DF2": {"copies_by_their_bonds": {"Br to 1 Mo and 1 Si": 2, "Br to 1 Si": 1}, "bonds_to_the_slab_Å": {"Br–Mo": "2.76 to 2.78", "Br–Si": "2.35 to 2.38"}, "to_the_nearest_other_copy_Å": "3.59 to 4.76", "mean_bader_charge_e": -0.58, "work_function_eV": 4.98, "largest_move_of_a_slab_atom_Å": 0.8, "the_last_copy_is_bonded": "Br to 1 Mo and 1 Si", "the_last_copy's_wavenumbers_cm-1": "75 105 156", "structure_Å": "Br 3.86 9.70 1.82; Br 0.35 9.10 1.29; Br 7.59 5.50 1.30"}}, {"copies": 4, "per_nm²": 3.7, "each_further_copy_eV": {"rev-vdW-DF2": -1.59, "r²SCAN+rVV10": -1.76, "optB88-vdW": -1.57, "RPBE": -1.21, "range": "0.55 eV, 36% of their mean size (0.19 eV without RPBE)", "signs": "agree"}, "mean_of_all_copies_eV": {"rev-vdW-DF2": -1.7, "r²SCAN+rVV10": -1.89, "optB88-vdW": -1.71, "RPBE": -1.27}, "in_rev-vdW-DF2": {"copies_by_their_bonds": {"Br to 1 Si": 2, "Br to 1 Mo and 1 Si": 2}, "bonds_to_the_slab_Å": {"Br–Mo": "2.75 to 2.78", "Br–Si": "2.32 to 2.38"}, "to_the_nearest_other_copy_Å": "3.60 to 4.76", "mean_bader_charge_e": -0.57, "work_function_eV": 4.91, "largest_move_of_a_slab_atom_Å": 0.79, "the_last_copy_is_bonded": "Br to 1 Mo and 1 Si", "the_last_copy's_wavenumbers_cm-1": "76 105 157", "structure_Å": "Br 1.77 2.73 1.98; Br 3.86 9.69 1.85; Br 0.35 9.09 1.29; Br 7.61 5.48 1.30"}}, {"copies": 6, "per_nm²": 5.6, "mean_of_all_copies_eV": {"rev-vdW-DF2": -1.64, "r²SCAN+rVV10": -1.8, "optB88-vdW": -1.66, "RPBE": -1.2}, "in_rev-vdW-DF2": {"copies_by_their_bonds": {"Br to 1 Si": 3, "Br to 1 Mo and 1 Si": 2, "Br to 2 Si": 1}, "bonds_to_the_slab_Å": {"Br–Mo": "2.70", "Br–Si": "2.28 to 2.65"}, "to_the_nearest_other_copy_Å": "3.42 to 3.63", "mean_bader_charge_e": -0.56, "work_function_eV": 5.29, "largest_move_of_a_slab_atom_Å": 1.26, "the_last_copy_is_bonded": "Br to 1 Mo and 1 Si", "the_last_copy's_wavenumbers_cm-1": "93 127 171", "structure_Å": "Br 8.02 9.34 1.86; Br 1.85 0.70 2.85; Br 4.51 2.08 1.19; Br 8.02 2.49 1.90; Br 0.77 6.29 1.83; Br 7.58 5.82 1.26"}}, {"copies": 7, "per_nm²": 6.6, "mean_of_all_copies_eV": {"rev-vdW-DF2": -1.61, "r²SCAN+rVV10": -1.76, "optB88-vdW": -1.64, "RPBE": -1.17}, "in_rev-vdW-DF2": {"copies_by_their_bonds": {"Br to 1 Si": 4, "Br to 1 Mo and 1 Si": 2, "Br to 2 Si": 1}, "bonds_to_the_slab_Å": {"Br–Mo": "2.68 to 2.70", "Br–Si": "2.27 to 2.65"}, "to_the_nearest_other_copy_Å": "3.42 to 3.59", "mean_bader_charge_e": -0.56, "work_function_eV": 5.38, "largest_move_of_a_slab_atom_Å": 1.29, "the_last_copy_is_bonded": "Br to 1 Mo and 1 Si", "the_last_copy's_wavenumbers_cm-1": "92 127 175", "structure_Å": "Br 3.85 9.11 1.90; Br 8.02 9.34 1.85; Br 1.78 0.80 2.86; Br 4.45 2.19 1.19; Br 8.00 2.49 1.90; Br 0.73 6.26 1.86; Br 7.58 5.83 1.25"}}, {"copies": 8, "per_nm²": 7.5, "mean_of_all_copies_eV": {"rev-vdW-DF2": -1.56, "r²SCAN+rVV10": -1.71, "optB88-vdW": -1.58, "RPBE": -1.1}, "in_rev-vdW-DF2": {"copies_by_their_bonds": {"Br to 1 Si": 4, "Br to 2 Si": 2, "Br to 1 Mo and 1 Si": 2}, "bonds_to_the_slab_Å": {"Br–Mo": "2.66", "Br–Si": "2.27 to 2.64"}, "to_the_nearest_other_copy_Å": "3.38 to 3.59", "mean_bader_charge_e": -0.55, "work_function_eV": 5.25, "largest_move_of_a_slab_atom_Å": 1.29, "the_last_copy_is_bonded": "Br to 1 Mo and 1 Si", "the_last_copy's_wavenumbers_cm-1": "96 148 186", "structure_Å": "Br 3.84 9.29 1.92; Br 8.04 9.30 1.85; Br 1.75 0.84 2.86; Br 4.42 2.24 1.17; Br 4.37 5.74 1.89; Br 7.97 2.45 1.92; Br 0.71 6.30 1.85; Br 7.70 5.79 1.23"}}, {"copies": 9, "per_nm²": 8.4, "mean_of_all_copies_eV": {"rev-vdW-DF2": -1.51, "r²SCAN+rVV10": -1.67, "optB88-vdW": -1.53, "RPBE": -1.04}, "in_rev-vdW-DF2": {"copies_by_their_bonds": {"Br to 1 Si": 6, "Br to 1 Mo and 1 Si": 2, "Br to 2 Si": 1}, "bonds_to_the_slab_Å": {"Br–Mo": "2.63 to 2.66", "Br–Si": "2.25 to 2.52"}, "to_the_nearest_other_copy_Å": "3.37 to 3.53", "mean_bader_charge_e": -0.56, "work_function_eV": 5.29, "largest_move_of_a_slab_atom_Å": 1.36, "the_last_copy_is_bonded": "Br to 1 Si", "the_last_copy's_wavenumbers_cm-1": "65 87 192", "structure_Å": "Br 1.10 4.36 2.09; Br 3.79 9.32 1.94; Br 7.59 9.40 1.96; Br 7.94 2.54 1.90; Br 4.41 5.82 1.88; Br 7.74 5.86 1.24; Br 4.39 2.26 1.16; Br 0.39 7.67 2.44; Br 1.70 0.87 2.82"}}, {"copies": 12, "per_nm²": 11.2, "mean_of_all_copies_eV": {"rev-vdW-DF2": -1.11, "r²SCAN+rVV10": -1.24, "optB88-vdW": -1.13, "RPBE": -0.57}, "in_rev-vdW-DF2": {"copies_by_their_bonds": {"Br to 1 Mo and 1 Si": 5, "Br to 1 Si": 5, "Br to 2 Si": 2}, "bonds_to_the_slab_Å": {"Br–Mo": "2.66 to 2.77", "Br–Si": "2.29 to 2.52"}, "to_the_nearest_other_copy_Å": "3.10 to 3.39", "mean_bader_charge_e": -0.53, "work_function_eV": 5.25, "largest_move_of_a_slab_atom_Å": 1.67, "the_last_copy_is_bonded": "Br to 1 Mo and 1 Si", "the_last_copy's_wavenumbers_cm-1": "124 151 187", "structure_Å": "Br 4.16 2.78 1.09; Br 0.01 8.77 1.14; Br 7.25 8.53 3.08; Br 1.84 5.95 0.85; Br 7.27 3.11 1.90; Br 8.74 6.00 1.56; Br 0.48 3.95 2.87; Br 2.94 8.37 2.61; Br 5.18 5.95 1.77; Br 2.38 0.99 3.08; Br -0.76 1.07 1.90; Br 4.79 10.35 0.92"}}], "denser_layers": "With 13 copies DFT's relaxations left no such layer: one of the slab's atoms left its site (5 starts); two copies came within bonding distance (1 start). So the last row is where the search ended, and a real layer may saturate before or after it.", "whether_the_methods_agree_on_further_copies": {"margin_eV": 0.05, "on_each_member's_sign": {"agree": 2, "disagree": 0}, "on_each_pair's_order": {"agree": 1, "disagree": 0}}, "doubts": ["Some of these results are doubtful; see the notes after them."], "notes_on_the_results": {"doubts": ["With 2, 6, 7, 8, 9, 12 in the cell, atoms of the slab move by up to 1.7 Å, which the listed structures don't show. So those energies include a lifting of atoms or a rebuilding of the face, which wasn't searched for itself. They can lie several eV a cell above the lowest, so no further copy's energy is listed between such a row and the next."]}, "run_times": ["a search for a fragment's layers with the learned potential PET-MAD (74 atoms): 1,546 s on 16 vCPUs (Intel Xeon).", "anneals by molecular dynamics, and relaxations with a learned potential, and not DFT, 10 runs (61 to 73 atoms): 69 to 156 s each on one shared H100.", "relaxations with a learned potential, and not DFT, 10 runs (61 to 73 atoms): 1 to 2 s each on one shared H100.", "rev-vdW-DF2 relaxation of a slab in our DFT code, 42 runs (60 to 73 atoms): 34 to 465 s each on 16 vCPUs (AMD EPYC, Intel Xeon).", "rev-vdW-DF2 single point on a slab in our DFT code, with a search for lower electronic states, 11 runs (60 to 72 atoms): 17 to 278 s each on 16 vCPUs (AMD EPYC, Intel Xeon).", "r²SCAN+rVV10 single point on a slab in our DFT code, with a search for lower electronic states, 10 runs (60 to 72 atoms): 51 to 191 s each on 16 vCPUs (AMD EPYC, Intel Xeon).", "optB88-vdW single point on a slab in our DFT code, with a search for lower electronic states, 10 runs (60 to 72 atoms): 19 to 101 s each on 16 vCPUs (AMD EPYC, Intel Xeon).", "RPBE single point on a slab in our DFT code, with a search for lower electronic states, 10 runs (60 to 72 atoms): 15 to 39 s each on 16 vCPUs (AMD EPYC, Intel Xeon).", "rev-vdW-DF2 force constants of an adsorbate by finite differences in our DFT code, 9 runs (61 to 72 atoms): 37 to 159 s each on 16 vCPUs (AMD EPYC, Intel Xeon)."]}